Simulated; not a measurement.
{"formula": "Y4InSnC2", "space_group": "P-6m2", "property": "optical response and colour of a metal", "method": {"name": "r²SCAN", "program": "dft", "known_error": "In our tests on 21 metals, its reflectance near 633 nm missed the measured one by 4 percentage points in the median, but by 19 to 28 in copper, TiN and AuAl₂, and in an earlier test by 38 in VN."}, "notes": ["The spectrum is that of independent particles, without local fields or spin–orbit coupling. The free electrons' damping isn't calculated, but taken as 0.1 eV. The transitions between bands are smeared by 0.1 eV, and their lifetimes, which would smooth peaks and dips, are left out.", "A reflectance is a flat surface's at normal incidence, and the colour is that of its mirror reflection in daylight. They and ε are means over polarisations. The film is free-standing and has that mean ε, and the sunlight is AM1.5G. The sphere is far smaller than the wavelength, and a value for a range is a mean over photon energy.", "The lowest plasmon is taken as the first energy at which ε₁ rises through zero with an ε₂ under 2, or under 5 if that zero is sharp. The strongest peak of energy loss can lie far higher."], "values": {"unscreened_plasma_energy_of_free_electrons_eV": 3.93, "least_unscreened_plasma_energy_over_polarisations_eV": 0.26, "polarisation_of_plasmon_and_onset": "across c", "lowest_plasmon_eV": 6.11, "interband_onset_eV": null, "reflectance_percent": {"450 nm": 39, "550 nm": 46, "633 nm": 52, "650 nm": 53}, "permittivity_at_633_nm": {"ε1": 0.02, "ε2": 11}, "interband_ε2": {"0.5 eV": 9.8, "0.75 eV": 11, "1 eV": 18, "1.25 eV": 18, "1.5 eV": 20, "2 eV": 11, "3 eV": 6.5, "5 eV": 8.8}, "colour_CIELAB": {"L*": 74, "a*": 2, "b*": 10, "C*": 10}, "sunlight_absorbed_by_an_opaque_piece_percent": 50, "daylight_through_a_10_nm_film_percent": 42, "width_of_hyperbolic_range_eV": 0.46, "absorption_of_a_small_sphere_in_water_um2_per_um3": {"400 to 700 nm": 25, "700 to 1350 nm": 5.7}, "mean_interband_ε2_from_800_to_2500_nm": 15}, "structure": {"cell": {"a": 3.624, "c": 16.004}, "sites": [["Y", "2g", 0, 0, 0.3363], ["Y", "2h", "1/3", "2/3", 0.1679], ["In", "1a", 0, 0, 0], ["Sn", "1d", "1/3", "2/3", 0.5], ["C", "2i", "2/3", "1/3", 0.2536]], "relaxed_in": "r²SCAN", "starting_structure": "a calculated one from the Open Quantum Materials Database"}, "ground_state": {"method": "r²SCAN", "program": "dft", "energy_above_hull_meV_per_atom": 86, "magnetic_order": "none"}, "notes_on_the_results": {"notes": ["The free electrons' plasma energy is 3.93 eV (4.8 across c and 0.3 along c). The plasmon is given for light polarised across c, where the crystal conducts best. That polarisation's ε₁ first rises through zero at 1.15 eV, but with an ε₂ of 20 that is too damped to count as a plasmon. The lowest zero that is sharp, or has little loss, is the plasmon at 6.11 eV. By axis, the lowest plasmons are: 6.11 eV (a zero at 1.15 eV is too damped) across c and none under 8 eV along c.", "Up to 8 eV, the mean ε₂ of the transitions between bands has local peaks of 21 at 1.4 eV and 9.3 at 4.0 eV. For light polarised across c, the ε₂ of the transitions between bands is already over 1 at 0.3 eV, the lowest energy that is looked at, so no onset is given. A clear window, in which it stays under 1 just above the plasmon, is looked for only where the plasmon lies under 5 eV.", "At 633 nm, by axis, ε is −6.0 + 11i across c and 12 + 12i along c. Depending on the polarisation, it reflects 58% across c and 41% along c, a contrast of 17 points.", "Between 0.5 and 5 eV, a small sphere of it in water absorbs with its most prominent peak at 2.88 eV, where its cross-section for each volume is 34 μm² per μm³ and ε is −0.16 + 5.7i for the polarisation that absorbs most. By 5 eV that cross-section has risen further, to 56. The sphere's plasmon needs ε₁ near −3.5 and a small ε₂.", "From 0.3 eV, the lowest energy that is looked at, to 0.76 eV the crystal is hyperbolic: ε₁ is negative for one polarisation and positive for another, and in both larger in size than ε₂. The loss matters least at 0.38 eV, where ε is −133 + 50i across c and 25 + 9.1i along c. Its upper end is set by the negative ε₁, and just beyond it ε is −15 + 16i across c."]}, "run_times": {"this_property": ["r²SCAN single point with independent-particle optics (8 atoms, 432 k-points, 114 bands, k·p interpolation between the k-points): 53 s on 4 vCPUs (AMD EPYC)."]}}